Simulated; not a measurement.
{"formula": "NdTbCu2O2Te2", "space_group": "P4mm", "property": "refractive index and optical absorption", "method": {"name": "r²SCAN by independent particles, moved to HSE06's gap, without excitons, local fields, phonons or spin–orbit coupling", "program": "our DFT code", "known_error": "We have no test with 4f electrons held in the core, and in our tests on 54 other crystals with direct gaps over 1.2 eV, it missed the refractive index measured below the gap by 3% on average."}, "notes": ["The onsets share the error of HSE06's gap. In our tests on 80 compounds of Cu or Ag, HSE06 missed the measured gap by 0.35 eV on average, and was usually too narrow.", "The remaining notes are on the crystal's structure and ground state.", "Nd and Tb are calculated as trivalent, with their 4f electrons held in the core, so those moments and levels are left out. Their PAW files are pslibrary's, regenerated with an added f projector that was set by agreement with VASP.", "Tb's filled 4f level can really lie above the anions' bands, and narrow the gap greatly.", "r²SCAN puts Cu's and Ag's filled d levels too high, so such a compound's gap is typically 0.6 to 1.1 eV too narrow, and can close.", "With spin–orbit coupling a gap in r²SCAN is usually too narrow, so it needn't be nearer the real one than the gap without.", "The ground state's values with spin–orbit coupling are our DFT code's without it, plus the changes that VASP finds in r²SCAN, since our DFT code can't add it with our PAW files that hold 4f electrons in the core."], "caution": "Some of these results are doubtful; see the notes after them.", "structure": {"cell": {"a": 4.05, "c": 9.399}, "sites": [["Nd", "1a", 0, 0, 0], ["Tb", "1b", 0.5, 0.5, 0.2384], ["Cu", "2c", 0.5, 0, 0.6201], ["O", "2c", 0.5, 0, 0.1278], ["Te", "1a", 0, 0, 0.4394], ["Te", "1b", 0.5, 0.5, 0.8021]], "relaxed_in": "r²SCAN", "starting_structure": "a calculated one from the Open Quantum Materials Database"}, "values": {"refractive_index_at_long_wavelengths": 2.8, "electronic_permittivity": 7.81, "refractive_index_at_589_nm": 3.07, "refractive_index_at_589_nm_by_polarisation": {"across c": 3.09, "along c": 3.01}, "birefringence_at_long_wavelengths": 0.049, "birefringence_at_589_nm": 0.084, "abbe_number": null, "onset_of_direct_absorption_at_1_per_μm_eV": 2.76, "onset_above_band_gap_eV": 0.63, "onset_of_direct_absorption_at_10_per_μm_eV": 3.14, "direct_absorption_at_589_nm_per_μm": 0, "efficiency_of_an_ideal_solar_cell_0.5_μm_thick_by_direct_absorption_percent": 7.1}, "ground_state": {"method": "r²SCAN", "program": "our DFT code", "energy_above_hull_meV_per_atom": 36, "magnetic_order_without_4f_moments": "none"}, "notes_on_the_results": {"notes": ["Every transition is moved up by 0.44 eV, which makes the least direct gap 2.52 eV, as in HSE06. The band gap in HSE06 is 2.12 eV, and without phonons nothing is absorbed between the two.", "The transition across r²SCAN's least direct gap, at Γ, is allowed: its Kane energy 2|p|²/m is 1.26 eV, as a mean over polarisations (1.9 across c and 0.00 along c). That is summed over the 2 transitions within about 0.03 eV of the lowest.", "Some polarisation reaches 1 per μm at 2.70 eV, and at 3.14 eV all of them do, a spread of 0.44 eV. By axis, it is first reached at 2.70 eV across c and 3.14 eV along c.", "Up to 10 eV, the mean ε₂, smoothed by 0.1 eV, has peaks of 18 at 4.3 eV and 11 at 6.7 eV.", "The mean index rises by 0.2920 from 656 to 486 nm, for an Abbe number of 7.1, which doesn't count, since the crystal absorbs at or near those wavelengths.", "Sunlight (AM1.5G) offers 12.0 mA/cm² above the band gap of 2.12 eV, of which a film 500 nm thick on a mirror, with no reflection at its front, absorbs 4.3 by direct transitions. With only the radiative loss of a perfect absorber with that gap, a film's efficiency would be 7.1%. With so indirect a gap a real film also absorbs with a phonon's help, as silicon does, and could be far more efficient.", "If p, d or f levels of Te form a band edge, spin–orbit coupling mixes them, which can shrink the spread between polarisations. The 4f electrons of Nd and Tb are held in the core, so every transition from or to them is missing, and the real crystal can absorb light below these onsets.", "Spin–orbit coupling, which is left out, narrows the least direct gap by an estimated 0.19 eV, and may move the onsets by as much.", "The remaining notes are on the crystal's structure and ground state.", "The ground state's band edges weren't searched for again with spin–orbit coupling, so its gap with that may be too wide."]}, "run_times": {"this_property": ["Our DFT code, HSE06 single point with band energies (8 atoms, 64 k-points, bands at 1 k-point): 50 s on 16 vCPUs (Intel Xeon).", "Our DFT code, r²SCAN single point with independent-particle optics (8 atoms, 100 k-points, 50-point k-mesh for the optics, 93 bands, k·p interpolation between the k-points): 70 s on 4 vCPUs (Intel Xeon).", "Our DFT code, r²SCAN single point with independent-particle optics (8 atoms, 100 k-points, 1 k-point for the optics, 24 empty bands): 22 s on 4 vCPUs (Intel Xeon).", "Together these used 19 vCPU-minutes."]}}